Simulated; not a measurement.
{"formula": "GeO2", "space_group": "Pbcn", "property": "spin–orbit splittings at the band edges", "method": {"name": "r²SCAN with spin–orbit coupling", "program": "dft", "known_error": "In our tests on 11 semiconductors with no atom heavier than tellurium, r²SCAN's split-off energies were typically 5% under the measured ones (in Carrier and Wei, arXiv:cond-mat/0403409), while its gaps are usually too narrow, and its spin splittings have had only one test against measurement (Sakano et al., arXiv:1205.3005)."}, "notes": ["The bands, and so the gap, were made self-consistent with spin–orbit coupling, with no atom moved.", "The crystal has an inversion, which with time reversal keeps every level twofold, so no band's spins are split.", "The remaining notes are on the crystal's structure and ground state.", "A crystal with this formula and space group has been made, but this one began from another, predicted structure, and needn't have the same arrangement of atoms.", "A real form can lie above another if it is made at high pressure or temperature. DFT can also misrank two forms, as r²SCAN puts rutile above anatase, and hcp Co above bcc.", "The gap in r²SCAN is typically 20 to 30% too narrow, by our tests."], "values": {"r²SCAN_gap_without_the_coupling_eV": 2.79, "r²SCAN_gap_with_the_coupling_eV": 2.79, "valence_top_at": "Γ", "conduction_bottom_at": "Γ", "valence_spin_splitting_meV": 0, "valence_spin_splitting_coefficient_α_eV_Å": 0, "conduction_spin_splitting_meV": 0, "conduction_spin_splitting_coefficient_α_eV_Å": 0}, "measured": ["Measured on GeO2 (rutile, P42/mnm): band gap 4.6 eV (single crystal, spectroscopic ellipsometry).", "Measured on GeO2 (rutile, P42/mnm): band gap 4.68 eV (10 K, optical absorption)."], "structure": {"cell": {"a": 4.341, "b": 5.31, "c": 14.433}, "sites": [["Ge", "4c", 0, 0.0516, 0.25], ["Ge", "8d", 0.0037, 0.3554, 0.084], ["O", "8d", 0.2088, 0.3724, 0.5293], ["O", "8d", 0.2123, 0.0854, 0.3621], ["O", "8d", 0.2298, 0.3243, 0.195]], "relaxed_in": "r²SCAN", "starting_structure": "a guess, made by putting other elements into another crystal's structure, and relaxing or resizing it with learned potentials"}, "ground_state": {"method": "r²SCAN", "program": "dft", "energy_above_hull_meV_per_atom": 19, "magnetic_order": "none"}, "notes_on_the_results": {"notes": ["Without the coupling, neither edge is a threefold level that lies clear of the other bands, so no split-off energy is given.", "The remaining notes are on the crystal's structure and ground state.", "The crystal lies 19 meV per atom above another structure of this formula, one from the Materials Project in space group P4_2/mnm."]}, "run_times": {"this_property": ["r²SCAN+SOC single point with band energies (36 atoms, 32 k-points, with a search for the band edges over many further k-points): 1.8 min on 16 vCPUs (Intel Xeon)."]}}